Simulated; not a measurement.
{"formula": "Ca2Zn7Al", "space_group": "P-4m2", "property": "orbital make-up of the electronic states", "method": {"name": "r²SCAN, with Löwdin's projections of the states", "program": "our DFT code", "known_error": "In our tests on 61 crystals, our DFT code and VASP agreed within 0.05 eV on a centre and 1 point on a share nine times in ten, but another choice of orbitals often changes a share by 10 to 60% of itself, and typically moves a centre by 0.1 eV, or by 0.3 for an early metal's d and 0.7 for a metal's p."}, "notes": ["Our DFT code projects the states on free atoms' orbitals, made orthogonal by Löwdin's method, and our own script averages over energy, so counts and shares are approximate.", "A shell's centre is the mean energy of the middle 80% of its filled states, over all its element's atoms, and its marks are the means around their 10% and 90% points. Its count includes its share of the bonds, so a formally empty shell has one too.", "In our tests against measurement (in arXiv:1505.05245 and arXiv:2007.11150), r²SCAN put the d states of Zn and Cd 1.6 to 3.2 eV too high.", "Energies are from the Fermi level, and states are counted down to −17 eV. A shell may have gaps between its marks, so its centre is a mean and needn't be a level. Weight in a distant band can pull a mark far out, and the centre too.", "Densities of states are of both spins, and are converged to about 5%, except beside narrow peaks and in dips. Those at the Fermi level are averaged over about 0.1 eV, so beside a steep edge they take in its tail.", "The empty d shell of Ca is projected on for the shares, and not for the counts.", "The d shell of Ca is wide enough to take in part of the neighbours' states, so its weight at the Fermi level can be too high."], "caution": "Some of these results are doubtful; see the notes after them.", "values": {"filled_shells": {"Zn 3d": {"electrons_per_atom": 10.0, "centre_eV": -7.47, "lower_mark_eV": -7.9, "upper_mark_eV": -6.9}, "Al 3p": {"electrons_per_atom": 3.4, "centre_eV": -2.71, "lower_mark_eV": -6.9, "upper_mark_eV": -0.5}}, "states_at_the_fermi_level_per_eV_per_atom": 0.4, "mean_states_per_eV_per_atom_in_ranges_from_the_fermi_level": {"−1.5 to 0 eV": 0.4, "−0.3 to 0 eV": 0.45, "0 to 0.3 eV": 0.4, "0 to 1.5 eV": 0.33}, "shares_at_the_fermi_level_percent": {"Ca 3d": 29, "Al 3p": 12, "Zn 3d": 1, "the rest": 57}, "states_at_the_fermi_level_per_eV_per_atom_of_its_element": {"Ca 3d": 0.59, "Zn 3d": 0.008, "Al 3p": 0.48}}, "structure": {"cell": {"a": 4.166, "c": 10.736}, "sites": [["Ca", "2g", 0, 0.5, 0.2474], ["Zn", "1a", 0, 0, 0], ["Zn", "1b", 0.5, 0.5, 0], ["Zn", "1c", 0.5, 0.5, 0.5], ["Zn", "2g", 0, 0.5, 0.6382], ["Zn", "2g", 0, 0.5, 0.8677], ["Al", "1d", 0, 0, 0.5]], "relaxed_in": "r²SCAN", "starting_structure": "a calculated one from the Alexandria database"}, "ground_state": {"method": "r²SCAN", "program": "our DFT code", "energy_above_hull_meV_per_atom": 19, "magnetic_order": "none"}, "notes_on_the_results": {"notes": ["Within 1.5 eV of the Fermi level the density of states, per eV and atom and averaged over about 0.1 eV, is highest (0.48) at −0.55 eV. Within 1.5 eV of the Fermi level it is lowest (0.25) at the upper end of that range.", "The rest of the states lies in shells that aren't named, such as most elements' outer s, or in no orbital, as between the atoms. At the Fermi level it is so large that the named shells are a poor description. Most metals' empty p shells aren't projected on, so their neighbours' counts and shares take in part of that weight."]}, "run_times": {"this_property": ["Our DFT code, r²SCAN single point with density of states, 2 runs (10 atoms, 324 k-points, 1,536-point k-mesh for the density of states): 24 to 29 s each on 16 vCPUs (AMD EPYC).", "Of these, the runs added for the analysis of the shells (methods run: r²SCAN) used 7.7 vCPU-minutes.", "Of these, the runs added for the analysis of the Fermi level (methods run: r²SCAN) used 6.4 vCPU-minutes.", "A calculation may also rest on runs that weren't added for it."]}}